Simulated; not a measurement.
{"title": "Diffusion of La through HfN, by Hf vacancies", "series": ["Guests in HfN, on the Hf site", "La in conducting nitrides, on a metal's site"], "method": "Plane-wave PAW DFT in our DFT code, in a neutral periodic cell of the ideal crystal, of fixed size, at 0 K, with no zero-point energy or spin–orbit coupling. The learned potential PET-OMat-S 1.0 proposed starting structures, and gives none of the values. r²SCAN relaxed them with quicker settings: a 2×2×2 k-mesh, a smearing of 0.2 eV, coarser grids, larger cores for a host's late metals, and plane waves that fade out around 390 eV. r²SCAN's energies are single points at those structures, on a 6×6×6 mesh (interpolated from a coarser one) with that cutoff at 510 eV and a search for lower electronic and magnetic states, and are extrapolated from a smearing of 0.1 eV to none. PBEsol, RPBE and optB86b-vdW gave single points on the coarse mesh, with spin only where r²SCAN has moments and with those structures stretched to each one's own lattice, and take r²SCAN's correction for the mesh.", "search": "The potential found 3 forms and tried 24 paths between them. r²SCAN then made 4 relaxations, screened the saddles that could matter by single points, and made 4 climbing-image elastic bands, from bent starts. No saddle's vibrations were calculated. The search allows one vacancy, within 5.8 Å of the guest, and at most one host atom on a wrong site, so it leaves out clusters of vacancies. This is diffusion through the perfect lattice, while in a real film grain boundaries are often much faster.", "definitions": "The migration barrier is the highest saddle of the lowest path found on which the guest can travel without end, over the defect's lowest form. The pair has to travel as a whole, so the vacancy must also get round the guest, or leave it and come back. A binding energy is positive where the two attract. The activation energies are the highest saddle over the lone guest on its site, with and without the cost of making the vacancy, and hold at low temperature while few guests are paired. But where a vacancy costs less than the binding energy, most guests on these sites are paired in equilibrium, so the one with equilibrium vacancies counts from the pair, and equals the migration barrier. Clusters aren't allowed for. A guest that prefers another sort of site has to pay that difference too. A removed host atom goes to a reservoir at either of two limits. Each is where the host meets that pure element (hexagonal close-packed Hf; N₂ gas) or, if that comes first, where the other element's vacancies cost nothing. Each method has its own limits, which are named as in r²SCAN. These are outer bounds, which ignore antisites, the host's other compounds and any that the guest would form. A relaxation volume is by how much the defect would swell a free crystal, and directions are on the conventional cell's three axes.", "known_errors": "Against measurements, the main method's activation energies with equilibrium vacancies, taken at a pure element's chemical potential or midway between the two and not at these records' narrower limits, were 51% off on average (2.25 eV, and at worst 101% too high, for Mo in MoSi₂) for 10 cases in TiC, ZrC, NbC, NiAl, MoSi₂, TiSi₂, CoSi₂ and TiN, and 9 were too high. That misses our mark for the values. The other functionals erred alike. The cell's size and the search's limits explain a part. The rest, which wasn't tested, is probably that real samples are off stoichiometry, and diffuse by clusters of defects or along boundaries. So diffusion in a real film may be many decades faster. The barrier wasn't checked apart from the other terms. In tests, a final mesh 1.6 times as dense moved 9 barriers by 0.01 eV on average (0.4% of their size, and 0.03 eV at most), and 21 vacancies' formation energies by 0.03 eV on average (1.4% of their size, and 0.13 eV at most). Cells of twice the size moved 14 barriers by 0.09 eV on average (3.0% of their size, and 0.39 eV at most), and 12 vacancies' formation energies by 0.07 eV on average (2.3% of their size, and 0.29 eV at most). VASP in our DFT code's place moved 7 barriers by 0.01 eV on average (0.3% of their size, and 0.02 eV at most), and 4 vacancies' formation energies by 0.01 eV on average (0.3% of their size, and 0.02 eV at most). The search can miss a lower path or form. Of 53 routes that a test searched again, twice as hard and with other potentials, 4 ended with a saddle or a resting form over 0.1 eV lower, and 2 with one that much higher, by up to 23% of the barrier. Binding energies are less sure in proportion. The denser mesh moved 7 of them by 0.03 eV on average (9% of their size, and 0.06 eV at most), and the larger cells moved 10 by 0.04 eV (10%, and 0.14 eV at most).", "host": {"name": "HfN", "structure": "rock salt", "space_group": "Fm-3m (225)", "r²SCAN lattice constants, Å": [4.526, 4.526, 4.526], "r²SCAN bulk modulus, GPa": 282, "supercell": "128 sites, at least 12.8 Å from their images", "formation energy, eV per atom": {"r²SCAN": -1.88, "PBEsol": -1.88, "RPBE": -1.46, "optB86b-vdW": -1.88}, "r²SCAN mean Bader charges, e": {"Hf": 2.02, "N": -2.02}, "r²SCAN chemical potentials, in eV from the pure elements'": {"Hf-rich (where N vacancies cost nothing)": {"Hf": -0.43, "N": -3.33}, "N-rich (where Hf vacancies cost nothing)": {"Hf": -1.31, "N": -2.44}}}, "values": {"migration barrier, eV": {"r²SCAN": 4.46, "PBEsol": 4.62, "RPBE": 4.16, "optB86b-vdW": 4.5}, "vacancy's formation energy, eV": {"against pure Hf": {"r²SCAN": 1.31, "PBEsol": 2.24, "RPBE": 1.14, "optB86b-vdW": 1.97}, "Hf-rich (where N vacancies cost nothing)": {"r²SCAN": 0.89, "PBEsol": 1.9, "RPBE": 0.77, "optB86b-vdW": 1.66}, "N-rich (where Hf vacancies cost nothing)": {"r²SCAN": 0.0, "PBEsol": 0.0, "RPBE": 0.0, "optB86b-vdW": 0.0}}, "activation energy with equilibrium vacancies, eV": {"Hf-rich (where N vacancies cost nothing)": {"r²SCAN": 5.31, "PBEsol": 6.48, "RPBE": 4.89, "optB86b-vdW": 6.13}, "N-rich (where Hf vacancies cost nothing)": {"r²SCAN": 4.46, "PBEsol": 4.62, "RPBE": 4.16, "optB86b-vdW": 4.5}}, "binding energy of the lowest pair, eV": {"r²SCAN": 0.04, "PBEsol": 0.03, "RPBE": 0.03, "optB86b-vdW": 0.03}, "activation energy at a fixed concentration of vacancies, eV": {"r²SCAN": 4.43, "PBEsol": 4.59, "RPBE": 4.12, "optB86b-vdW": 4.47}, "r²SCAN binding energy of a pair 5.54 Å apart, eV": 0.04, "the path's highest hop that moves the guest": {"in which": "the guest moves 3.0 Å", "its top over the lowest pair, eV": {"r²SCAN": 3.52, "PBEsol": 3.61, "RPBE": 3.38, "optB86b-vdW": 3.53}}, "directions": "That barrier is for travel in all three dimensions.", "agreement": "r²SCAN, PBEsol, RPBE and optB86b-vdW put the migration barrier from 4.16 to 4.62 eV, a spread of 10% of r²SCAN's value."}, "rates": {"about": "Each is log₁₀ of a rate in s⁻¹, as ν exp(−E/kT) with that functional's energy. ν is 3.7 THz, the frequency in a sine-shaped well of the limiting hop's r²SCAN height, length and mass. That leaves out the entropy and the number of equivalent hops, which can add two or more decades, and an error of 0.1 eV is 0.75 decades at 400 °C.", "one pair's passages over the highest saddle": {"100 °C": {"r²SCAN": -47.7, "PBEsol": -49.8, "RPBE": -43.6, "optB86b-vdW": -48.3}, "400 °C": {"r²SCAN": -20.9, "PBEsol": -22.0, "RPBE": -18.5, "optB86b-vdW": -21.2}, "800 °C": {"r²SCAN": -8.4, "PBEsol": -9.1, "RPBE": -6.9, "optB86b-vdW": -8.6}}}, "the lowest form, in r²SCAN": {"form": "The guest is on a site of Hf, 0.01 Å from its centre. Empty site: Hf (5.5 Å from the guest).", "guest's nearest atoms' distances, Å": {"N": [2.43, 2.43, 2.43, 2.44, 2.44, 2.44]}, "guest's Bader charge, e": 1.35, "guest's Bader volume, Å³": 16.4, "guest's moment, μB": 0.0, "relaxation volume, Å³": 8.3, "atoms around the guest (x y z from it, Å)": "N 0.01 0.01 2.43; N 0.00 2.43 0.01; N 2.43 0.00 0.01; N -2.44 0.00 -0.01; N 0.00 -2.44 -0.01; N -0.01 -0.01 -2.44; Hf 2.27 2.27 -0.07; Hf 2.27 0.00 -2.28; Hf 0.00 2.27 -2.28; Hf -2.28 2.28 -0.01; Hf 2.28 -2.28 -0.01; Hf -2.27 0.01 2.28; Hf 0.01 -2.27 2.28; Hf -2.28 -2.28 -0.01; Hf -2.28 0.01 -2.29; Hf 0.01 -2.28 -2.29; Hf 2.27 0.05 2.33; Hf 0.05 2.27 2.33"}, "the highest saddle, in r²SCAN": {"on a hop in which": "an atom of Hf moves 3.03 Å", "that atom's nearest atoms' distances, Å": {"N": [2.0, 2.0, 2.18, 2.29]}, "guest's nearest atoms' distances, Å": {"N": [2.38, 2.44, 2.45, 2.45, 2.48, 2.48]}, "guest's Bader charge, e": 1.42, "guest's Bader volume, Å³": 16.7, "guest's moment, μB": 0.0, "relaxation volume, Å³": 16.3, "atoms around the guest (x y z from it, Å)": "N -0.02 2.37 -0.22; N 2.44 -0.06 -0.14; N -2.44 -0.05 -0.08; N 0.05 -0.01 2.45; N -0.01 -2.48 -0.09; N -0.03 -0.06 -2.48; Hf -2.27 2.22 -0.06; Hf -2.30 -0.03 2.20; Hf 2.42 -0.25 2.06; Hf 2.26 2.24 -0.18; Hf -0.02 -2.32 2.19; Hf -2.29 -2.32 -0.08; Hf 2.25 -0.07 -2.36; Hf 2.26 -2.35 -0.11; Hf -0.02 2.21 -2.42; Hf -2.30 -0.05 -2.37; Hf -0.01 -2.34 -2.36"}, "path": {"about": "Energies here are r²SCAN's with the quicker settings, over form A, which is the lowest with the final ones. These hops can be repeated without end, and each round advances the guest by 1.6 Å along [1 -1 0] on average.", "forms": {"A": {"energy, eV": 0.0, "form": "The guest is on a site of Hf, 0.01 Å from its centre. Empty site: Hf (5.5 Å from the guest)."}, "B": {"energy, eV": 0.12, "form": "The guest is on a site of Hf, 0.1 Å from its centre. Empty site: Hf (3.1 Å from the guest)."}}, "hops": [{"from": "A", "to": "B", "in which": "an atom of Hf moves 3.03 Å", "top, eV": 4.59}, {"from": "B", "to": "B", "in which": "the guest moves 3.0 Å", "top, eV": 3.64}, {"from": "B", "to": "A", "in which": "an atom of Hf moves 3.03 Å", "top, eV": 4.59}]}, "run_times": ["r²SCAN relaxation of the perfect supercell, in our DFT code (128 atoms): 129 s on 16 vCPUs (AMD EPYC).", "r²SCAN single points at the full cutoff, on the fine mesh with a search for lower electronic states, and on the coarse mesh, in our DFT code, 5 runs (127 to 128 atoms): 48 to 65 s each on one H100.", "single points in PBEsol, RPBE, optB86b-vdW, in our DFT code, 2 runs (127 to 128 atoms): 206 to 272 s each on 8 vCPUs (AMD EPYC).", "relaxations of a reference crystal or molecule in each functional, in our DFT code, 8 runs (2 to 4 atoms): 8 to 32 s each on 8 vCPUs (AMD EPYC).", "a search for forms and paths with the learned potential PET-OMat-S 1.0, which only proposes structures (127 atoms): 243 s on 8 vCPUs (AMD EPYC).", "a stretch of the search for the lowest path, which is many r²SCAN relaxations and elastic bands, in our DFT code (127 atoms): 106 s on one H100.", "single points in PBEsol, RPBE, optB86b-vdW, in our DFT code, 2 runs (127 to 128 atoms): 13 to 29 s each on one H100.", "a search for single sites' forms with the learned potential PET-OMat-S 1.0, which only proposes structures, 2 runs (127 to 128 atoms): 64 to 274 s each on 4 vCPUs (AMD EPYC, Intel Xeon).", "r²SCAN relaxations of one site, in our DFT code, 2 runs (127 to 128 atoms): 121 to 183 s each on 8 vCPUs (AMD EPYC, AMD EPYC 9755).", "r²SCAN single points at the full cutoff, on the fine mesh with a search for lower electronic states, and on the coarse mesh, in our DFT code (127 atoms): 830 s on 32 vCPUs (Intel Xeon)."]}